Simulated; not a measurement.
{"formula": "K4Na2Pd(HIO6)2·8H2O", "space_group": "P-1", "property": "elastic stiffness", "method": {"name": "r²SCAN, from the stresses under strains of about 1% with the atoms relaxed, at 0 K", "program": "dft", "known_error": "In our tests of r²SCAN on semiconductors and insulators without moments, the bulk modulus was typically 6% from the measured one (167 crystals), and the shear modulus 4%, mostly too high (57)."}, "notes": ["The constants are the independent ones, in Voigt's notation, with x along a and y in the plane of a and b.", "The first three moduli are a polycrystal's, as Hill's means of Reuss's and Voigt's bounds, and they give the sound speeds and the Debye temperature. The hydrostatic bulk modulus is a single crystal's, in the limit of zero pressure. The minimum conductivity is Cahill's estimate of what vibrations alone would carry in the same solid fully disordered, at high temperature, and isn't the crystal's.", "An elastically stable crystal can still have unstable vibrations.", "The values leave out spin–orbit coupling.", "The remaining notes are on the crystal's structure and ground state.", "In our tests on compounds of Rh, Ir, Pd, Pt or Au with oxygen or a halogen, the gap in r²SCAN was typically 30 to 50% narrower than HSE06's, which may itself be too wide."], "caution": "Some of these results are doubtful; see the notes after them.", "structure": {"cell": {"a": 6.726, "b": 7.205, "c": 10.805, "alpha": 93.33, "beta": 103.29, "gamma": 94.96}, "sites": [["K", "2i", 0.3939, 0.6644, 0.3912], ["K", "2i", 0.4146, 0.6798, 0.8636], ["Na", "2i", 0.2075, 0.1755, 0.7663], ["Pd", "1a", 0, 0, 0], ["H", "2i", 0.0383, 0.4713, 0.8806], ["H", "2i", 0.1209, 0.5114, 0.6293], ["H", "2i", 0.1422, 0.3534, 0.5314], ["H", "2i", 0.149, 0.3842, 1.004], ["H", "2i", 0.1909, 0.9855, 0.4309], ["H", "2i", 0.1773, 0.8739, 0.6112], ["H", "2i", 0.321, 0.639, 0.1362], ["H", "2i", 0.3553, 0.8572, 0.1401], ["H", "2i", 0.4136, 0.8937, 0.6216], ["I", "2i", 0.1556, 0.2027, 0.2588], ["O", "2i", 0.0144, 0.2966, 0.3727], ["O", "2i", 0.1022, 0.8941, 0.8537], ["O", "2i", 0.1413, 0.9577, 0.3382], ["O", "2i", 0.1587, 0.4043, 0.9167], ["O", "2i", 0.1707, 0.4223, 0.1774], ["O", "2i", 0.2021, 0.4063, 0.6197], ["O", "2i", 0.2635, 0.0712, 0.1316], ["O", "2i", 0.2914, 0.9646, 0.6024], ["O", "2i", 0.4125, 0.2639, 0.3622], ["O", "2i", 0.4259, 0.7422, 0.1393]], "relaxed_in": "r²SCAN", "starting_structure": "a measured one from the Crystallography Open Database"}, "values": {"bulk_modulus_GPa": 35.5, "shear_modulus_GPa": 10.6, "young_modulus_GPa": 28.9, "poisson_ratio": 0.36, "elastically_stable": true, "elastic_constants_GPa": {"C11": 45.5, "C12": 31.9, "C13": 20.8, "C22": 51.6, "C23": 28.3, "C33": 71.3, "C44": 13.3, "C55": 4.7, "C66": 16.1, "C14": -1.6, "C15": 1.7, "C16": -0.1, "C24": 3.2, "C25": 2.9, "C26": -1.8, "C34": 11.0, "C35": 0.1, "C36": 2.3, "C45": -1.0, "C46": 2.6, "C56": 0.7}, "density_g_per_cm3": 2.96, "hydrostatic_bulk_modulus_GPa": 34.3, "bulk_modulus_bounds_GPa": [34.3, 36.7], "shear_modulus_bounds_GPa": [8.5, 12.6], "universal_anisotropy_index": 2.5, "bulk_over_shear_modulus": 3.35, "young_moduli_along_x_y_z_GPa": [23.9, 24.5, 47.7], "linear_compressibilities_along_x_y_z_per_TPa": [12.4, 8.38, 8.38], "longitudinal_sound_speed_km_per_s": 4.1, "transverse_sound_speed_km_per_s": 1.89, "mean_sound_speed_km_per_s": 2.13, "debye_temperature_K": 288, "minimum_lattice_thermal_conductivity_W_per_m_K": 0.9}, "ground_state": {"method": "r²SCAN", "program": "dft", "energy_above_hull_meV_per_atom": 0, "magnetic_order": "none"}, "notes_on_the_results": {"notes": ["The crystal is so anisotropic that its polycrystal's shear modulus, and what follows from that, is only a rough guide."]}, "run_times": {"this_property": ["r²SCAN relaxation in a fixed cell for the elastic constants, 13 runs (47 atoms, 40 k-points): from 38 s to 94 s (both of those: 8 steps) on 16 vCPUs, summing to 11 min."]}}